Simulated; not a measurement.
{"material": "amorphous Hf₄₆Zr₃₆Al₁₈ oxynitride with 13% N", "family": "amorphous high-κ oxides", "design": {"base": "Hf", "second": "Zr", "second_percent": 36, "third": "Al", "third_percent": 18, "fourth": null, "fourth_percent": 0, "nitrogen": 13}, "nominal_atomic_percent": {"Al": 6.44, "Hf": 16.47, "N": 8.35, "O": 55.86, "Zr": 12.89}, "method": "One cell of this glass, which learned potentials quenched from the melt and DFT then relaxed. One cell's values scatter about the glass's. Springs kept the hot anions from pairing. So fast a quench leaves more disorder than a real glass has, and the composition may really crystallise or unmix. VASP then calculated the cells in r²SCAN+rVV10 at one k-point, without spin. A cell counts as relaxed if no force is over 0.15 eV/Å. A learned potential proposes how the ions follow a strain or a field, and directions in which it slides are pinned. That can leave one cell's modulus a fifth too high. The moduli are Voigt's averages, an upper bound. Neighbours are counted within 1.32 times the cation's usual distance to its three nearest anions, and their means are over the cations. The mean bond length averages each kind of bond's median. The formation energy is from the elements' crystals and molecules, whose runs had their own cutoff and k-meshes, with no correction. The electrons' responses are plain r²SCAN's. The spectrum is of independent electrons on a finer mesh, with the empty bands raised by HSE06's shift. Tauc's line is fitted where α is 30,000 to 200,000 per cm, and no gap is given where it ends well below the cells' lowest transitions. The index is at 633 nm, from ε∞ in a finite field, with that spectrum's dispersion.", "check_against_measurements": {"summary": "Against measurements on dense films and bulk glasses of oxides and oxynitrides, this method's mean error, and its root-mean-square error in a change, were: density 1% low and 5% (45 cases); Young's modulus 18% low and 21% (29 cases); index 1% high and 3% (34 cases); dielectric constant κ 3% low and 37% (76 cases); Tauc gap 13% low and 23% (31 cases, and 1 with no value). Over amorphous materials of all sorts, they were 1% high and 2% for 50 bond lengths, and 1% high and 13% for 53 coordination numbers. No formation energy or thermal conductivity was compared.", "properties": {"density": {"bar": "met", "least_change_taken_as_resolved": "12%"}, "Young's modulus": {"bar": "missed, with an error in a change of 21% (23% among films), against a bar of 11% and 64% for predicting no change", "least_change_taken_as_resolved": "26%"}, "refractive index": {"bar": "missed, with an error in a change of 4.1% among films, against a bar of 3.5% and 19% for predicting no change", "least_change_taken_as_resolved": "7%"}, "dielectric constant κ": {"bar": "missed, with an error in a change of 37% (45% among films), against a bar of 15% and 90% for predicting no change", "least_change_taken_as_resolved": "57%"}, "Tauc gap": {"bar": "missed, with an error in a change of 23%, against a bar of 9% and 39% for predicting no change", "least_change_taken_as_resolved": "26%"}, "mean bond length": {"bar": "missed, with an error in a change of 2.7% among films, against a bar of 2% and 22% for predicting no change", "least_change_taken_as_resolved": "4%"}, "mean coordination number": {"bar": "missed, with an error in a change of 13% (15% among films), against a bar of 10% and 69% for predicting no change", "least_change_taken_as_resolved": "17%"}}}, "known_limit": "In the comparison with measurements, five of nine films with much La or Zr had a calculated κ of 1.6 to 1.8 times the measured one, though two of LaLuO₃ had a third too little. So a rise in κ that comes from adding either may not be real.", "atoms_in_the_cell": {"Al": 6, "Hf": 17, "N": 8, "O": 57, "Zr": 13}, "density_g_per_cm3": 7.459, "youngs_modulus_gpa": 173.954, "mean_coordination": 6.194, "mean_bond_length_angstrom": 2.097, "formation_energy_ev_per_atom": -3.355, "bulk_modulus_gpa": 160.512, "shear_modulus_gpa": 65.923, "failures": [], "structure_from_the_learned_potential": {"cubic_cell_side_angstrom": 10.731, "positions_angstrom": {"Al": [[4.715, 4.193, 5.276], [1.82, 9.152, 4.616], [8.104, 5.544, 0.163], [5.542, 0.511, 9.959], [3.286, 9.815, 7.63], [1.037, 0.126, 2.479]], "Hf": [[10.163, 2.942, 4.466], [2.99, 7.657, 1.941], [3.893, 0.995, 2.228], [2.711, 1.327, 5.448], [5.77, 8.205, 9.863], [8.241, 2.911, 9.358], [5.873, 5.878, 2.485], [7.935, 10.168, 7.539], [2.662, 4.463, 7.536], [0.26, 8.726, 7.199], [4.511, 4.927, 10.302], [8.514, 7.033, 8.387], [1.553, 7.137, 9.705], [7.885, 3.981, 6.446], [10.142, 7.834, 1.981], [7.116, 9.452, 2.067], [2.737, 9.925, 10.48]], "N": [[3.882, 0.962, 0.079], [1.192, 7.428, 0.966], [6.798, 8.462, 8.074], [0.802, 3.958, 3.239], [1.88, 8.936, 8.685], [7.418, 5.955, 6.738], [6.144, 3.097, 5.616], [9.985, 10.506, 6.509]], "O": [[4.321, 8.71, 6.66], [3.543, 3.122, 6.158], [1.669, 1.629, 1.528], [3.954, 5.891, 1.391], [5.78, 2.158, 2.586], [4.322, 5.443, 6.497], [0.835, 2.07, 5.782], [0.394, 9.38, 3.474], [3.083, 9.769, 1.733], [2.404, 0.19, 3.761], [6.171, 7.678, 5.047], [9.347, 1.389, 0.693], [3.404, 0.923, 7.534], [4.443, 9.82, 9.145], [5.416, 10.411, 3.1], [10.495, 1.109, 3.36], [9.341, 9.156, 8.831], [9.175, 6.329, 1.287], [1.555, 2.953, 8.249], [6.769, 3.351, 8.116], [9.408, 3.099, 7.605], [2.241, 6.179, 3.313], [2.071, 10.105, 6.142], [5.863, 7.827, 2.121], [0.71, 10.059, 0.849], [8.917, 9.249, 1.073], [7.322, 5.552, 3.701], [8.949, 0.957, 8.803], [9.989, 6.856, 3.781], [9.163, 7.911, 6.501], [3.485, 3.554, 0.779], [9.495, 4.693, 5.28], [0.899, 0.816, 9.457], [5.19, 6.393, 9.031], [10.666, 6.991, 8.541], [7.263, 10.362, 5.537], [3.354, 8.451, 3.96], [6.283, 0.652, 8.199], [7.499, 7.207, 10.26], [8.497, 5.124, 9.186], [8.516, 1.877, 5.183], [8.626, 3.746, 0.454], [0.858, 3.681, 0.051], [4.155, 3.375, 8.914], [1.097, 7.796, 5.591], [7.835, 0.535, 2.885], [3.333, 2.498, 3.611], [1.335, 5.138, 6.354], [3.655, 8.018, 10.696], [8.894, 3.151, 2.842], [4.563, 4.876, 3.689], [2.698, 5.524, 9.314], [6.355, 9.945, 0.211], [4.809, 0.678, 5.436], [8.33, 8.757, 3.637], [6.347, 5.015, 0.699], [6.722, 1.908, 10.472]], "Zr": [[0.751, 5.857, 4.622], [7.575, 2.251, 1.605], [2.817, 4.243, 2.607], [2.316, 2.4, 10.134], [9.281, 10.503, 4.509], [9.895, 10.473, 10.387], [4.993, 9.26, 4.822], [5.617, 6.98, 6.989], [8.213, 6.91, 4.882], [6.524, 1.373, 4.446], [5.152, 2.145, 7.39], [10.613, 2.939, 1.536], [0.017, 1.573, 7.653]]}}, "structure_relaxed_by_dft": {"cubic_cell_side_angstrom": 10.637, "positions_angstrom": {"Al": [[4.536, 4.132, 5.155], [1.813, 9.052, 4.56], [8.106, 5.492, 0.16], [5.499, 0.497, 9.836], [3.237, 9.735, 7.568], [0.997, 0.168, 2.499]], "Hf": [[10.045, 2.924, 4.531], [3.07, 7.589, 1.887], [3.859, 1.056, 2.166], [2.658, 1.31, 5.375], [5.69, 8.123, 9.793], [8.143, 2.915, 9.214], [5.808, 5.767, 2.442], [7.86, 10.056, 7.465], [2.577, 4.426, 7.485], [0.268, 8.648, 7.124], [4.588, 4.783, 10.186], [8.436, 6.98, 8.305], [1.592, 7.061, 9.616], [7.729, 3.957, 6.332], [10.113, 7.815, 1.945], [7.018, 9.354, 2.049], [2.649, 9.855, 10.387]], "N": [[3.843, 0.942, 0.012], [1.256, 7.437, 0.931], [6.72, 8.376, 7.995], [0.763, 3.9, 3.303], [1.845, 8.866, 8.585], [7.341, 5.918, 6.673], [5.996, 3.095, 5.525], [9.891, 10.452, 6.455]], "O": [[4.239, 8.611, 6.598], [3.429, 3.084, 6.126], [1.692, 1.606, 1.535], [3.943, 5.78, 1.255], [5.73, 2.156, 2.553], [4.2, 5.391, 6.404], [0.828, 2.076, 5.798], [0.35, 9.317, 3.484], [3.174, 9.679, 1.671], [2.391, 0.162, 3.696], [6.101, 7.581, 4.961], [9.315, 1.359, 0.788], [3.28, 0.93, 7.491], [4.412, 9.732, 9.043], [5.369, 10.334, 3.09], [10.395, 1.144, 3.385], [9.26, 9.076, 8.758], [9.22, 6.258, 1.236], [1.414, 3.019, 8.357], [6.637, 3.376, 8.02], [9.283, 3.037, 7.454], [2.187, 6.121, 3.177], [2.024, 10.006, 6.073], [5.716, 7.733, 2.019], [0.678, 9.945, 0.941], [8.817, 9.145, 1.049], [7.243, 5.458, 3.669], [8.893, 0.966, 8.779], [9.915, 6.819, 3.721], [9.041, 7.911, 6.421], [3.768, 3.338, 0.849], [9.373, 4.723, 5.231], [0.948, 0.782, 9.475], [5.207, 6.28, 8.944], [10.587, 6.917, 8.441], [7.178, 10.243, 5.475], [3.329, 8.346, 3.905], [6.245, 0.658, 8.101], [7.441, 7.126, 10.193], [8.417, 5.057, 9.073], [8.354, 1.881, 5.128], [8.725, 3.692, 0.397], [1.285, 3.921, 0.536], [4.069, 3.285, 8.822], [1.103, 7.701, 5.53], [7.762, 0.53, 2.835], [3.283, 2.508, 3.61], [1.231, 5.074, 6.323], [3.608, 7.912, 10.5], [8.8, 3.178, 2.845], [4.449, 4.859, 3.591], [2.749, 5.454, 9.237], [6.33, 9.875, 0.188], [4.742, 0.669, 5.44], [8.228, 8.659, 3.574], [6.406, 4.862, 0.707], [6.663, 1.93, 10.357]], "Zr": [[0.747, 5.797, 4.559], [7.525, 2.259, 1.583], [2.685, 4.204, 2.413], [2.366, 2.401, 10.124], [9.175, 10.386, 4.468], [9.8, 10.381, 10.335], [4.951, 9.173, 4.797], [5.529, 6.885, 6.914], [8.153, 6.826, 4.828], [6.424, 1.363, 4.391], [5.056, 2.118, 7.298], [10.497, 3.002, 1.587], [0.041, 1.553, 7.647]]}}, "run_times": ["melt and quench on the learned potential PET-MAD-S 1.6 (with VASP's single points, to correct its pressure), 6 runs (98 to 103 atoms): 7,295 to 9,709 s each on 4 vCPUs (AMD EPYC).", "r²SCAN+rVV10 relaxation in VASP, 6 runs (98 to 103 atoms): 316 to 847 s each on 16 vCPUs (AMD EPYC, Intel Xeon).", "r²SCAN response to a field in VASP, 4 runs (98 to 103 atoms): 1,015 to 2,527 s each on 16 vCPUs (AMD EPYC, Intel Xeon).", "r²SCAN+rVV10 force constants in VASP, 4 runs (98 to 103 atoms): 490 to 752 s each on 16 vCPUs (AMD EPYC, Intel Xeon).", "r²SCAN+rVV10 elastic constants in VASP, 6 runs (98 to 103 atoms): 912 to 1,348 s each on 16 vCPUs (AMD EPYC).", "HSE06 levels in VASP, 4 runs (98 to 103 atoms): 199 to 376 s each on 16 vCPUs (AMD EPYC, Intel Xeon).", "r²SCAN optical spectrum in VASP, 4 runs (98 to 103 atoms): 520 to 826 s each on 16 vCPUs (AMD EPYC)."]}